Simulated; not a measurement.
{"material": "amorphous Si₀.₈Al₀.₂N₁.₂₇ on 4H-SiC", "family": "amorphous insulators on GaN and silicon carbide", "design": {"channel": "4H-SiC", "host": "Si", "guest": "Al", "share": 0.2, "nitrogen": 1}, "what": "one cell of amorphous Si₀.₈Al₀.₂N₁.₂₇", "formula": "Al12N76Si48", "method": "Quenched from the melt with the learned potential PET-MAD, which also gave the vibrations, and relaxed with its cell in r²SCAN (our DFT code). The gap with vibrations is from one snapshot, so its difference from the gap at rest is noisy. A gap is at Γ. It passes over one filled level for every 20 anions, and up to as many empty ones that are spread over fewer than ten atoms. The optical permittivity is from r²SCAN in VASP.", "check_against_measurements": {"summary": "Barriers for holes were compared with 18 photoemission values from three groups, mostly of simple oxides on GaN. A change of insulator within one group's values was 0.63 eV off, against 1.03 eV for predicting no change, but among the metal oxides alone it was hardly better than predicting no change. Barriers for electrons failed the same check (1.6 eV off, no better than no change), and oxynitrides, the interface's own dipole and the other properties are unchecked.", "properties": {"barrier for holes": {"bar": "missed, with an error in a change of 0.63 eV, where 0.5 was allowed and predicting no change gives 1.03", "least_change_taken_as_resolved": "0.65 eV"}}, "failed": {"barrier for electrons": "an error in a change of 1.63 eV, against a bar of 0.50 and 1.60 for predicting no change"}}, "known_limit": "Against 12 measured cases on GaN and SiC, ten of this method's conduction edges were within about 0.8 eV, as often high as low. MgO's was about 3 eV too low, and that of an oxide of Al and Ti 1.5 eV too high. So a change in the barrier for electrons between insulators was no better than predicting none.", "caveats": ["By our own rule, a cell is partly crystallised if its cations' strongest Bragg peak is over half a perfect crystal's. Glassy ones have 0.15 to 0.4 of it, and some lie between.", "The hybrid's gaps of these glasses can miss those of real films by about 2 eV either way. Silica's is 9.9 eV against a measured 8.9 (Afanas'ev and Stesmans, 2000), and MgO's barriers on GaN are 2.3 eV for holes and 0.1 for electrons, against a measured 1.2 and 2.8 (Supardan and colleagues, 2019)."], "quench_ps": 13.8, "partly_crystallised": false, "density_g_cm3": 2.677, "optical_permittivity_zz": 3.661, "gap_ev": {"r2scan": 3.294, "hse06": 4.145, "dielectric_dependent_pbe0": 5.098, "dielectric_dependent_pbe0_with_vibrations": 5.012}, "cations": {"Al": {"anions_around": 3.917, "median_bond_angstrom": 1.879}, "Si": {"anions_around": 3.958, "median_bond_angstrom": 1.729}}, "largest_force_left_ev_angstrom": 0.042, "structure_from_learned_potential": {"lattice_angstrom": [[11.92, 0.0, 0.0], [0.0, 11.92, 0.0], [0.0, 0.0, 11.92]], "sites_fractional": [["N", 0.1199, 0.1812, 0.2144], ["Si", 0.2026, 0.58, 0.4775], ["N", 0.7462, 0.2279, 0.6807], ["N", 0.3027, 0.5631, 0.1436], ["Si", 0.3757, 0.4757, 0.6419], ["N", 0.0778, 0.5176, 0.2238], ["Al", 0.8331, 0.1681, 0.5767], ["Si", 0.6205, 0.7363, 0.7518], ["Si", 0.9359, 0.5401, 0.0413], ["N", 0.505, 0.7105, 0.4924], ["Si", 0.018, 0.3491, 0.5076], ["N", 0.9518, 0.6575, 0.1127], ["N", 0.0967, 0.4741, 0.5217], ["N", 0.9488, 0.9059, 0.1647], ["Si", 0.6784, 0.9022, 0.0102], ["N", 0.868, 0.4019, 0.558], ["Si", 0.2169, 0.4975, 0.2377], ["Si", 0.4661, 0.079, 0.5763], ["Si", 0.3693, 0.6218, 0.2594], ["N", 0.1232, 0.6889, 0.5413], ["Al", 0.81, 0.8737, 0.5933], ["N", 0.589, 0.131, 0.279], ["Al", 0.1136, 0.8604, 0.6094], ["N", 0.5417, 0.1651, 0.0409], ["Si", 0.0326, 0.5825, 0.6006], ["N", 0.9957, 0.2144, 0.6076], ["N", 0.5073, 0.4651, 0.5625], ["N", 0.6686, 0.5027, 0.2156], ["Si", 0.556, 0.4418, 0.2856], ["N", 0.1609, 0.7471, 0.1412], ["N", 0.7705, 0.7267, 0.258], ["N", 0.3246, 0.5667, 0.5473], ["Al", 0.3493, 0.8801, 0.8305], ["Si", 0.6126, 0.1797, 0.6918], ["N", 0.3983, 0.6466, 0.9621], ["Si", 0.5855, 0.0771, 0.1474], ["N", 0.6829, 0.3723, 0.0247], ["Si", 0.7892, 0.3643, 0.6866], ["Si", 0.5004, 0.7448, 0.9399], ["N", 0.8898, 0.4348, 0.1274], ["Si", 0.1335, 0.2744, 0.3147], ["Si", 0.5773, 0.514, 0.6868], ["N", 0.7016, 0.8142, 0.484], ["Si", 0.0889, 0.8573, 0.2125], ["Si", 0.6718, 0.2339, 0.3345], ["Si", 0.9573, 0.4489, 0.2554], ["N", 0.7605, 0.2933, 0.2379], ["N", 0.9818, 0.077, 0.4025], ["N", 0.3205, 0.2528, 0.8704], ["N", 0.0263, 0.4979, 0.9416], ["N", 0.5663, 0.0387, 0.6802], ["Si", 0.2286, 0.0921, 0.1918], ["N", 0.1114, 0.3425, 0.7862], ["N", 0.6691, 0.4269, 0.7425], ["N", 0.4686, 0.9953, 0.4611], ["Si", 0.997, 0.7377, 0.4631], ["N", 0.6229, 0.6689, 0.8815], ["Si", 0.3681, 0.2898, 0.2865], ["Si", 0.302, 0.7136, 0.0798], ["Si", 0.1179, 0.4844, 0.8374], ["Si", 0.4526, 0.2932, 0.8688], ["Si", 0.8357, 0.522, 0.4761], ["N", 0.7089, 0.8446, 0.7211], ["Si", 0.2277, 0.0325, 0.6715], ["N", 0.1606, 0.9724, 0.246], ["N", 0.5785, 0.8494, 0.2991], ["N", 0.8144, 0.0209, 0.5607], ["N", 0.4699, 0.4082, 0.9437], ["N", 0.5362, 0.2147, 0.5763], ["N", 0.7932, 0.9528, 0.3241], ["N", 0.0352, 0.7518, 0.3197], ["N", 0.7077, 0.9944, 0.1153], ["Si", 0.5356, 0.0941, 0.9162], ["Si", 0.0696, 0.1155, 0.5042], ["N", 0.8673, 0.5174, 0.3363], ["N", 0.3966, 0.7462, 0.1943], ["N", 0.309, 0.353, 0.6568], ["Si", 0.608, 0.9354, 0.7678], ["N", 0.7922, 0.1823, 0.412], ["Al", 0.728, 0.4191, 0.8898], ["N", 0.9892, 0.3259, 0.3374], ["N", 0.0274, 0.5603, 0.7425], ["N", 0.3393, 0.1485, 0.268], ["N", 0.9636, 0.8382, 0.5597], ["N", 0.8649, 0.3862, 0.806], ["N", 0.3328, 0.8394, 0.9899], ["N", 0.2396, 0.3625, 0.2732], ["N", 0.3335, 0.1142, 0.6184], ["N", 0.637, 0.9904, 0.8982], ["N", 0.9181, 0.6262, 0.5275], ["Si", 0.7158, 0.8334, 0.3364], ["N", 0.3901, 0.3004, 0.4309], ["Si", 0.7508, 0.3992, 0.1441], ["N", 0.7861, 0.8024, 0.001], ["Si", 0.6454, 0.6851, 0.5167], ["Al", 0.2628, 0.1176, 0.9061], ["Si", 0.9257, 0.5092, 0.8344], ["N", 0.4755, 0.3526, 0.2057], ["N", 0.5527, 0.2081, 0.8229], ["N", 0.2412, 0.897, 0.7204], ["Al", 0.2933, 0.2473, 0.5387], ["N", 0.8985, 0.1225, 0.2006], ["N", 0.1343, 0.0101, 0.5666], ["N", 0.705, 0.5797, 0.4423], ["N", 0.5668, 0.8139, 0.0483], ["N", 0.2572, 0.069, 0.0527], ["Si", 0.3631, 0.9743, 0.037], ["Si", 0.4495, 0.5824, 0.4743], ["Al", 0.455, 0.0593, 0.319], ["N", 0.8266, 0.5678, 0.9317], ["Si", 0.8353, 0.9979, 0.1907], ["N", 0.1574, 0.1173, 0.7769], ["Al", 0.5301, 0.8574, 0.4454], ["Al", 0.8648, 0.7757, 0.1403], ["Si", 0.3941, 0.5232, 0.8917], ["N", 0.4496, 0.5293, 0.7543], ["N", 0.4032, 0.0249, 0.8988], ["N", 0.6422, 0.6381, 0.6538], ["Si", 0.7477, 0.6849, 0.9404], ["Al", 0.5392, 0.327, 0.0661], ["Si", 0.0622, 0.6602, 0.2053], ["N", 0.1449, 0.2409, 0.4626], ["Si", 0.8434, 0.0377, 0.4244], ["N", 0.4678, 0.5457, 0.337], ["Si", 0.8738, 0.2253, 0.2934], ["Si", 0.7469, 0.5919, 0.2998], ["Si", 0.2552, 0.3452, 0.7878], ["N", 0.2477, 0.5973, 0.3441], ["Al", 0.0313, 0.0628, 0.2543], ["Si", 0.5054, 0.8377, 0.1795], ["N", 0.2584, 0.4808, 0.8487], ["Si", 0.0723, 0.2196, 0.7332], ["Si", 0.5139, 0.3282, 0.4933], ["N", 0.5017, 0.8208, 0.7995], ["N", 0.6101, 0.3509, 0.3923], ["N", 0.4629, 0.9788, 0.155]]}, "structure_after_r2scan": {"lattice_angstrom": [[12.059, -0.141, 0.004], [-0.141, 11.938, 0.257], [0.004, 0.257, 11.796]], "sites_fractional": [["N", 0.1206, 0.1899, 0.208], ["Si", 0.2036, 0.5795, 0.4795], ["N", 0.7479, 0.2233, 0.682], ["N", 0.2913, 0.5849, 0.1403], ["Si", 0.3749, 0.4653, 0.6354], ["N", 0.0732, 0.5258, 0.2297], ["Al", 0.8329, 0.1651, 0.5788], ["Si", 0.6216, 0.7328, 0.7525], ["Si", 0.9414, 0.5492, 0.0412], ["N", 0.5083, 0.7066, 0.4874], ["Si", 0.0175, 0.3465, 0.5087], ["N", 0.9517, 0.6659, 0.1126], ["N", 0.0974, 0.4708, 0.5217], ["N", 0.9445, 0.9124, 0.1633], ["Si", 0.6771, 0.9027, 0.0109], ["N", 0.8718, 0.397, 0.5588], ["Si", 0.2109, 0.5061, 0.2361], ["Si", 0.4675, 0.0754, 0.5729], ["Si", 0.3672, 0.6254, 0.2597], ["N", 0.1244, 0.6846, 0.5426], ["Al", 0.813, 0.8702, 0.5976], ["N", 0.5891, 0.1319, 0.2762], ["Al", 0.1141, 0.858, 0.6179], ["N", 0.5465, 0.1639, 0.0366], ["Si", 0.0352, 0.5736, 0.6017], ["N", 0.9976, 0.2123, 0.6085], ["N", 0.5058, 0.4603, 0.5558], ["N", 0.6705, 0.5085, 0.2122], ["Si", 0.5547, 0.4453, 0.2782], ["N", 0.1491, 0.7626, 0.1548], ["N", 0.7719, 0.7302, 0.2591], ["N", 0.3269, 0.5645, 0.5447], ["Al", 0.3507, 0.871, 0.8388], ["Si", 0.613, 0.1773, 0.6891], ["N", 0.4111, 0.6402, 0.9433], ["Si", 0.5883, 0.0764, 0.1462], ["N", 0.6826, 0.3787, 0.0239], ["Si", 0.7921, 0.3601, 0.688], ["Si", 0.5155, 0.7296, 0.9411], ["N", 0.8885, 0.4431, 0.1282], ["Si", 0.1319, 0.2784, 0.3105], ["Si", 0.5769, 0.5053, 0.6815], ["N", 0.7044, 0.8123, 0.4857], ["Si", 0.0766, 0.8676, 0.2224], ["Si", 0.6705, 0.235, 0.3333], ["Si", 0.9533, 0.4527, 0.2573], ["N", 0.7604, 0.2972, 0.2364], ["N", 0.9797, 0.081, 0.4031], ["N", 0.3267, 0.2489, 0.8645], ["N", 0.0311, 0.4961, 0.948], ["N", 0.5661, 0.0361, 0.6788], ["Si", 0.2256, 0.0981, 0.1912], ["N", 0.1108, 0.3331, 0.7954], ["N", 0.6715, 0.4215, 0.7357], ["N", 0.4699, 0.9924, 0.4585], ["Si", 0.9964, 0.7372, 0.473], ["N", 0.6348, 0.6642, 0.8845], ["Si", 0.3649, 0.2946, 0.282], ["Si", 0.2812, 0.737, 0.1041], ["Si", 0.1209, 0.475, 0.8432], ["Si", 0.4563, 0.2948, 0.8621], ["Si", 0.8368, 0.5206, 0.4789], ["N", 0.7104, 0.8434, 0.7241], ["Si", 0.2299, 0.0283, 0.6719], ["N", 0.1513, 0.9811, 0.2506], ["N", 0.5834, 0.8477, 0.2978], ["N", 0.8177, 0.018, 0.5645], ["N", 0.4697, 0.4016, 0.9448], ["N", 0.5378, 0.2119, 0.5707], ["N", 0.7936, 0.956, 0.3256], ["N", 0.0252, 0.7564, 0.3275], ["N", 0.7076, 0.9948, 0.1147], ["Si", 0.5356, 0.0924, 0.9136], ["Si", 0.0683, 0.1144, 0.5052], ["N", 0.8657, 0.5188, 0.3378], ["N", 0.3884, 0.7584, 0.2077], ["N", 0.2988, 0.3475, 0.65], ["Si", 0.6093, 0.9321, 0.7684], ["N", 0.7905, 0.1823, 0.4125], ["Al", 0.7264, 0.4193, 0.8851], ["N", 0.9877, 0.3268, 0.3366], ["N", 0.0344, 0.5507, 0.7441], ["N", 0.3371, 0.1525, 0.2658], ["N", 0.9658, 0.8327, 0.5702], ["N", 0.8618, 0.3893, 0.8103], ["N", 0.3198, 0.8397, 0.9998], ["N", 0.2381, 0.3697, 0.2674], ["N", 0.3356, 0.1086, 0.6124], ["N", 0.6362, 0.9909, 0.8965], ["N", 0.9199, 0.6203, 0.5334], ["Si", 0.7183, 0.8337, 0.3369], ["N", 0.3883, 0.3013, 0.4267], ["Si", 0.7503, 0.4071, 0.142], ["N", 0.7853, 0.8086, 0.9991], ["Si", 0.6462, 0.6823, 0.5163], ["Al", 0.2679, 0.114, 0.9034], ["Si", 0.9309, 0.507, 0.8378], ["N", 0.4739, 0.3568, 0.2002], ["N", 0.551, 0.2076, 0.8166], ["N", 0.2423, 0.892, 0.7244], ["Al", 0.2912, 0.2436, 0.5352], ["N", 0.8968, 0.1291, 0.1989], ["N", 0.1314, 0.0091, 0.5713], ["N", 0.7076, 0.5786, 0.4458], ["N", 0.5647, 0.8111, 0.0499], ["N", 0.2594, 0.0695, 0.0545], ["Si", 0.3605, 0.9732, 0.0408], ["Si", 0.4504, 0.5802, 0.4692], ["Al", 0.4517, 0.0621, 0.315], ["N", 0.8417, 0.5802, 0.9262], ["Si", 0.8346, 0.003, 0.1898], ["N", 0.1631, 0.113, 0.7755], ["Al", 0.5325, 0.8563, 0.4435], ["Al", 0.8629, 0.7807, 0.1371], ["Si", 0.398, 0.5166, 0.888], ["N", 0.4511, 0.5057, 0.7496], ["N", 0.4038, 0.0203, 0.901], ["N", 0.6373, 0.6358, 0.6558], ["Si", 0.7599, 0.6914, 0.9346], ["Al", 0.5408, 0.3242, 0.0637], ["Si", 0.0531, 0.668, 0.2149], ["N", 0.1448, 0.2397, 0.4593], ["Si", 0.8425, 0.0392, 0.4259], ["N", 0.4668, 0.5465, 0.3299], ["Si", 0.8713, 0.2289, 0.2917], ["Si", 0.7475, 0.5931, 0.3005], ["Si", 0.2539, 0.34, 0.7866], ["N", 0.247, 0.5971, 0.3442], ["Al", 0.0286, 0.0735, 0.2534], ["Si", 0.505, 0.8388, 0.1815], ["N", 0.2602, 0.4733, 0.847], ["Si", 0.0753, 0.2134, 0.7358], ["Si", 0.5122, 0.3266, 0.487], ["N", 0.5074, 0.8176, 0.8032], ["N", 0.6082, 0.351, 0.3857], ["N", 0.4634, 0.9793, 0.1563]]}, "run_times": ["r²SCAN and HSE06 on the channel's crystal in our DFT code (8 atoms): 8 s on 16 vCPUs (Intel Xeon).", "melt, quench and vibrations of the glass with PET-MAD, 6 runs (136 atoms): 3,605 to 3,691 s each on 4 vCPUs (AMD EPYC).", "r²SCAN relaxation of the glass in our DFT code, 5 runs (136 atoms): 85 to 642 s each on 16 vCPUs (AMD EPYC, Intel Xeon).", "levels of the glass in our DFT code, once with HSE06 and twice with dielectric-dependent PBE0, 5 runs (136 atoms): 170 to 253 s each on 16 vCPUs (AMD EPYC).", "r²SCAN relaxation of the glass in our DFT code, with no result: 170 s on 16 vCPUs (AMD EPYC).", "melt and quench of the insulator on the channel with PET-MAD, 10 runs (312 atoms): 1,284 to 2,610 s each on 16 vCPUs (AMD EPYC).", "r²SCAN relaxation of the stack in our DFT code, 10 runs (408 atoms): 209 to 476 s each on 16 vCPUs (AMD EPYC, Intel Xeon)."]}